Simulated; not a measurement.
{"formula": "Li4NiTaO6", "space_group": "C2", "property": "magnetic ordering temperature, exchange couplings and magnons", "method": {"name": "r²SCAN+U (U = 2.4 eV on Ni) fit to collinear orders' energies, with a classical Monte Carlo", "program": "The DFT code and UppASD 6.0.2", "known_error": "On oxides and fluorides with a U it was mostly too low, and came within a quarter of the measured ordering temperature for 7 of 9 in our first test but only 1 of 11 in a second, where it gave 0.1 to 2 times the measured one, and it was far too high for a ferromagnetic iodide."}, "notes": ["These values belong to the calculated collinear order, which may well not be the real one, and another order would have others.", "The couplings are from the energies of collinear orders, with the relaxed crystal held. 10 runs were made, in cells of up to 24 atoms. The k-meshes have 90 to 108 points.", "They are fitted to E = −Σ J e·e over pairs of unit vectors, so a positive J favours parallel spins. There are 5 couplings, out to 6.6 Å, which take in those of longer bonds. They have as many terms as there are energies, so nothing tests the fit.", "The model leaves out anisotropy, which can hold a collinear order against a small gain.", "The Curie–Weiss temperature is much rougher than an ordering temperature, and can have the wrong sign where couplings compete.", "A coupling's neighbours are the number of such pairs that an atom of its first site has, on average.", "With the same couplings, quantum spins S would have mean-field and Curie–Weiss temperatures (S + 1)/S times as large as these classical ones.", "With a U the couplings and magnons may still be too strong. Classical spins order too low, which can hide that in the temperature.", "The values leave out spin–orbit coupling.", "The remaining notes are on the crystal's structure and ground state.", "In our tests on oxides, the gap in r²SCAN with a U missed measured ones by 0.5 eV on average, and was about as often too wide as too narrow.", "r²SCAN+U can choose the wrong magnetic order, or give one to a crystal that really has none."], "caution": "Some of these results are doubtful; see the notes after them.", "structure": {"cell": {"a": 5.017, "b": 8.864, "c": 5.058, "beta": 107.99}, "sites": [["Li", "2a", 0, 0, 0], ["Li", "2a", 0, 0.317, 0], ["Li", "2a", 0, 0.6822, 0], ["Li", "2b", 0, 0.1672, 0.5], ["Ni", "2b", 0, 0.8337, 0.5], ["Ta", "2b", 0, 0.5053, 0.5], ["O", "4c", 0.2311, 0.6615, 0.7384], ["O", "4c", 0.2405, 0.8404, 0.2793], ["O", "4c", 0.2432, 0.487, 0.2623]], "relaxed_in": "r²SCAN+U (U = 2.4 eV on Ni)", "starting_structure": "a calculated one from the Open Quantum Materials Database"}, "values": {"neel_temperature_K": null, "mean_field_temperature_K": null, "curie_weiss_temperature_K": 0.67, "model_keeps_the_order": false, "magnon_bandwidth_meV": null, "mean_spins_with_what_they_induce_μB": {"Ni": 1.0}, "chief_couplings": [{"pair": "Ni–Ni", "distance_Å": 5.02, "neighbours": 2, "spins": "parallel", "J_meV": -0.28}, {"pair": "Ni–Ni", "distance_Å": 5.06, "neighbours": 2, "spins": "opposed", "J_meV": -0.1}, {"pair": "Ni–Ni", "distance_Å": 5.09, "neighbours": 4, "spins": "opposed", "J_meV": 0.08}, {"pair": "Ni–Ni", "distance_Å": 5.92, "neighbours": 2, "spins": "opposed", "J_meV": -0.24}, {"pair": "Ni–Ni", "distance_Å": 6.61, "neighbours": 4, "spins": "parallel", "J_meV": 0.27}]}, "ground_state": {"method": "r²SCAN+U", "program": "dft", "energy_above_hull_meV_per_atom": 31, "magnetic_order": "antiferromagnetic", "kind_of_order_is_decided_in_this_method": false}, "notes_on_the_results": {"notes": ["All of one atom's couplings add up to: Ni +0.85 meV. In such a sum each counts as positive where it favours this order. In the model, parallel spins lie 0.34 meV per spin above this order, with the structure held.", "Cooled in UppASD, the model ends in a spiral or canted state, 0.41 meV per spin below this order. That gain is 49.1% of the cooled state's energy. In that state the Ni–Ni pairs at 5.02 Å that are parallel in this order have a mean cosine of −0.96, and the Ni–Ni pairs at 5.92 Å that are opposed in this order have a mean cosine of −0.37.", "In a classical Monte Carlo (UppASD) the cooled state orders at 4.5 K, against 6.3 K in mean field. Since that state isn't the collinear order that was calculated, neither of its temperatures is given as a value.", "The remaining notes are on the crystal's structure and ground state.", "The magnetic order is undecided, since the lowest states are too close to rank with confidence.", "The gap depends on the order: in r²SCAN+U and on the same k-points, another state, with a net moment of 1.0 μB per formula unit, has a gap that is 0.17 eV narrower."]}, "run_times": {"this_property": ["r²SCAN+U single point, 10 runs (24 atoms, spin-polarised): from 15 s (90 k-points) to 44 s (96 k-points) on 16 vCPUs (Intel Xeon), summing to 4.1 min.", "UppASD, classical Heisenberg Monte Carlo temperature scan with the model's ground state (2 spins and 14 couplings per cell, supercells of some thousands of spins): 2.8 min on 16 vCPUs (AMD EPYC).", "Together these used 1.8 vCPU-hours."]}}